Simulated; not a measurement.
{"property": "binding of a point defect to a dislocation", "host": "SiC", "host_structure": "zinc-blende", "dislocation": "30° Shockley partial", "burgers_vector": "1/6⟨112⟩, 1.78 Å long", "line": "⟨110⟩", "glide_plane": "{111}", "core": "C core", "form": "glide set, with its core atoms paired along the line", "defect": "C in place of Si", "series": ["Substitutes for Si, and its vacancy, at the 30° Shockley partial (C core) in 3C-SiC, by defect", "C in place of Si at the dislocations of 3C-SiC, by dislocation"], "definition": "The defect's energy in the perfect crystal less that at its best place found at the core, each over the same cell without it, so that a positive value means attraction. The defect is defined by the atoms added and removed, and may take any shape. The main value has the Fermi level at the middle of each method's own gap, and on each side the charge that HSE06 makes stable there, among those found. The cores' own bands keep their filling.", "cell": "A periodic cell of 576 atoms, 12.3 Å long along the line, has two straight dislocations of opposite sign, joined by a ribbon of intrinsic stacking fault. Each lies 15 Å from the nearest other, and the cell was strained to cancel its mean stress, except along the line. The two cores are chemically unlike. One dislocation takes the defect.", "method": "Plane-wave PAW DFT in our DFT code, at 0 K, with no vibrations or spin–orbit coupling. Every run has a cutoff of 330 eV (the middle of its fade, and below the program's default for many elements) and Gaussian smearing of 0.01 eV. r²SCAN relaxed the structures, at its own lattice. The values in HSE06 and a dielectric-dependent r²SCAN hybrid (15.3% exact exchange, which is 1/ε∞ in r²SCAN) are single points on those. Each supercell's energy follows our DFT code's search for lower electronic states, magnetic ones included. The reference is a perfect supercell of 576 atoms with the same length along the line. Forces are under 0.02 eV/Å, at the k-point (¼, ¼, ¼). Charged cells have Kumagai and Oba's correction, with r²SCAN's static permittivity (a mean of 9.8), and the two cells are aligned by the potential at the atoms farthest from the cores. A charge counts only where our own test finds its carriers bound to the defect, and not spread through the cell or along a core. A carrier that only a hybrid's own relaxation would trap is missed.", "search": "At the core the learned potential PET-MAD made 67 relaxations, from unlike sites and from random leaps. At each charge of the main search another learned potential relaxed 47 starts. DFT relaxed 19 structures: the lowest of those and some sites picked for their strain or bonding, and at other charges its own lowest and some with a bond opened. The perfect crystal was searched likewise, with 6 in DFT.", "known_errors": "This kind of calculation missed its small check against measurements. In Si, r²SCAN binds neutral O 44% and neutral B 90% more strongly than measured, and neutral Au 53% more weakly, though measurements average over sites. A weaker check of sites, mostly against images of nitride alloys, passed with 9 of 10: in eight cases in GaN, AlN and diamond (four from one experiment) r²SCAN puts the solute on the observed side of the core, as its size alone would, and in GaN it picks the dislocation that gathers more Al, but not the one that gathers more Mg. Binding energies in other hosts, and the charge levels, are unchecked. In 15 repeats, a cell with 1.8 times the atoms changed r²SCAN's binding by 0.025 eV (3%) on average, and by up to 0.08 eV (20%) for a charged dopant in GaAs. In 5, a longer line changed it by 0.016 eV (1%) on average. In 29 random cases, two searches from different seeds, one twice as wide and neither with exchanges of atoms, gave main values within 0.05 eV in 25. For a vacancy and an interstitial in SiC they differed by 0.6 and 0.7 eV (19 and 66%). In 6 cases the energy at some charge differed by over 0.1 eV, so the other charges and the levels are less sure. On 67 bindings in 14 semiconductors, r²SCAN in VASP differed by 0.024 eV (2%) on average, and at most by 0.18 eV (43%), for Cu in InP. That leaves out five in which VASP ended in another spin state, and those in which it gave no value. In 58 tests of r²SCAN, PBEsol and RPBE on small cells, these settings gave forces within 0.5% of those at 600 eV with the default cores.", "charge": {"at_the_core": 0, "in_the_perfect_crystal": 0}, "binding_energy_eV": {"r²SCAN": 0.64, "HSE06": 0.66, "dielectric-dependent r²SCAN hybrid": 0.66}, "agreement": "All find attraction. They span 0.02 eV, or 3% of their mean size.", "by_charge": {"+2": {"r²SCAN at the core": "changes the other dislocation's bonds, probably by passing carriers to it", "r²SCAN in the perfect crystal": "leaves holes in a band"}, "0": {"r²SCAN at the core": "4 C at 1.59–1.70 Å, 0.0 μB", "r²SCAN in the perfect crystal": "4 C at 1.68 Å, 0.0 μB", "binding_eV": {"r²SCAN": 0.64, "HSE06": 0.66}}, "−1": {"r²SCAN at the core": "3 C at 1.40–1.58 Å, 1.0 μB, but not stable while the clean core is neutral, so the core itself may hold these carriers", "r²SCAN in the perfect crystal": "not calculated"}, "−2": {"r²SCAN at the core": "3 C at 1.39–1.58 Å, 0.0 μB, but not stable while the clean core is neutral, so the core itself may hold these carriers", "r²SCAN in the perfect crystal": "leaves electrons in a band"}}, "charge_levels": {"about": "Transitions between the charges that count, in eV above the perfect crystal's valence edge, so with no shallow, hydrogen-like ones. HSE06 has only the charges that r²SCAN makes stable, or nearly so, in or near its gap, at the core or in the crystal. The core's are given only within the window in which the clean core stays neutral, as judged by the clean array's bands and by opening a bond to trap two carriers.", "r²SCAN": {"crystal's_gap": 1.72, "in_the_perfect_crystal": "none found", "window": [0.49, 1.72], "at_the_core": "none found", "binding_eV_with_the_Fermi_level_at_the_window's_ends": [0.64, 0.64]}, "HSE06": {"crystal's_gap": 2.23, "in_the_perfect_crystal": "none found", "window": [0.53, 2.23], "at_the_core": "none found", "binding_eV_with_the_Fermi_level_at_the_window's_ends": [0.66, 0.66]}}, "by_place": {"about": "r²SCAN's binding at each unlike place that it relaxed, with the charge 0 there and in the perfect crystal.", "columns": ["x from the core's middle (Å)", "y", "the clean site's volume (% over the crystal's)", "nearest atoms", "binding (eV)"], "rows": [[0.7, -4.8, -3.4, "4 C at 1.59–1.70 Å", 0.64], [-0.2, -2.3, 0.4, "4 C at 1.58–1.83 Å", 0.61], [1.5, 0.2, -0.3, "4 C at 1.59–1.78 Å", 0.57], [-1.8, 0.2, 0.7, "4 C at 1.58–1.79 Å", 0.56], [1.1, 0.4, 10.7, "3 C at 1.41–1.58 Å", 0.26], [-6.4, -7.3, 0.1, "4 C at 1.67–1.69 Å", -0.01, "between the dislocations"], [1.4, 0.3, 10.7, "4 C at 1.54–1.81 Å", -0.1]]}, "structures_in_r²SCAN": {"about": "Of the main states. Atoms are given in Å from the guest, with z along the line, and at the core y normal to {111}. The crystal's nearest neighbours are 1.89 Å apart. A Löwdin charge depends on its basis, and suits only a comparison of the two places.", "clean_core": {"period_ang": 6.16, "in_6.16_ang_of_line": {"rings_of_3_4_5_or_7_atoms": {"5": 3}, "atoms_without_their_four_usual_neighbours": {"C bonded to 1 C and 3 Si": 2}}, "shortest_and_longest_bonds_ang": {"Si–C": [1.81, 1.98], "C–C": [1.74, 1.74]}, "least_and_greatest_bond_angle_deg": [89, 128]}, "at_the_core": {"ang_from_the_core's_middle": 4.9, "side": "the extra half-plane's (compressed)", "clean_site's_Voronoi_volume_percent_over_the_crystal's": -3.4, "clean_site's_neighbours": {"C": 4}, "electron's_potential_energy_at_the_clean_site_over_the_far_atoms'_eV": 0.24, "nearest_atoms": "4 C at 1.59–1.70 Å", "ang_off_its_site": 0.03, "host_atoms_that_moved_over_0.3_bonds": 0, "Lowdin_charge_e": 0.11, "moment_added_to_the_cell_muB": 0.0, "atoms": ["C 0.00 0.00 0.00", "C 0.00 1.59 -0.02", "C 0.77 -0.52 1.35", "C -1.59 -0.54 0.06", "C 0.78 -0.53 -1.41", "Si 2.59 0.06 1.40", "Si -0.91 2.43 -1.42", "Si -0.89 2.42 1.45", "Si 0.86 -2.42 1.48", "Si -2.63 0.02 -1.42", "Si -1.74 -2.43 0.05", "Si 0.86 -2.42 -1.54", "Si 1.71 2.49 -0.15", "Si -0.05 0.06 3.03", "Si -0.05 0.06 -3.03", "Si 2.60 0.06 -1.62", "Si -2.62 0.03 1.61"]}, "in_the_perfect_crystal": {"nearest_atoms": "4 C at 1.68 Å", "ang_off_its_site": 0.0, "host_atoms_that_moved_over_0.3_bonds": 0, "Lowdin_charge_e": 0.11, "moment_added_to_the_cell_muB": 0.0, "relaxation_volume_from_the_cell's_pressure_ang3": -9.7, "atoms": ["C 0.00 0.00 0.00", "C 0.00 1.68 0.00", "C -1.58 -0.56 0.00", "C 0.79 -0.56 1.37", "C 0.79 -0.56 -1.37", "Si -0.88 2.46 1.52", "Si -0.88 2.46 -1.52", "Si -2.61 0.01 1.52", "Si -2.61 0.01 -1.52", "Si 1.76 2.46 0.00", "Si -1.73 -2.48 0.00", "Si 2.63 0.01 1.50", "Si 2.63 0.01 -1.50", "Si 0.87 -2.48 1.50", "Si 0.87 -2.48 -1.50", "Si -0.01 0.01 3.03", "Si -0.01 0.01 -3.03"]}}, "run_times": ["r²SCAN relaxation of the host alone in the dipole's cell, with a search for lower electronic states, in our DFT code (576 atoms): 290 s on 16 vCPUs (AMD EPYC).", "a search of a defect's sites and shapes, with the learned potential PET-MAD, 2 runs (576 atoms): 166 to 419 s each on 16 vCPUs (AMD EPYC, Intel Xeon).", "r²SCAN relaxation of the defect in the dipole's cell, with a search for lower electronic states, in our DFT code, 19 runs (576 atoms): 18 to 61 s each on one H100.", "relaxations with a learned potential, and not DFT, 7 runs (576 atoms): 4 to 12 s each on one shared H100.", "r²SCAN relaxation of the host after the guest has left, in the dipole's cell, with a search for lower electronic states, in our DFT code, 3 runs (576 atoms): 20 to 23 s each on one H100.", "HSE06 single point of the defect in the dipole's cell, with a search for lower electronic states, in our DFT code, 3 runs (576 atoms): 29 to 31 s each on one H100.", "HSE06 single point of the host alone in the dipole's cell, with a search for lower electronic states, in our DFT code (576 atoms): 27 s on one H200.", "r²SCAN relaxation of carriers that the clean core traps, in the dipole's cell, with a search for lower electronic states, in our DFT code, 2 runs (576 atoms): 24 to 25 s each on one H100.", "HSE06 single point of carriers that the clean core traps, in the dipole's cell, with a search for lower electronic states, in our DFT code (576 atoms): 36 s on one H100.", "dielectric-dependent r²SCAN hybrid single point of the defect in the dipole's cell, with a search for lower electronic states, in our DFT code (576 atoms): 39 s on one H100.", "dielectric-dependent r²SCAN hybrid single point of the host alone in the dipole's cell, with a search for lower electronic states, in our DFT code (576 atoms): 38 s on one H200.", "r²SCAN relaxation of the host alone in the perfect supercell, with a search for lower electronic states, in our DFT code (576 atoms): 245 s on 16 vCPUs (AMD EPYC).", "r²SCAN relaxation of the defect in the perfect supercell, with a search for lower electronic states, in our DFT code, 6 runs (576 atoms): 17 to 28 s each on one H100.", "HSE06 single point of the defect in the perfect supercell, with a search for lower electronic states, in our DFT code (576 atoms): 29 s on one H100.", "HSE06 single point of the host alone in the perfect supercell, with a search for lower electronic states, in our DFT code (576 atoms): 29 s on one H200.", "dielectric-dependent r²SCAN hybrid single point of the defect in the perfect supercell, with a search for lower electronic states, in our DFT code (576 atoms): 39 s on one H100.", "dielectric-dependent r²SCAN hybrid single point of the host alone in the perfect supercell, with a search for lower electronic states, in our DFT code (576 atoms): 36 s on one H200."]}